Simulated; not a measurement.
{"formula": "Ba5ReN5", "space_group": "C2/m", "property": "relaxed structure and formation energy", "method": {"name": "r²SCAN+rVV10", "program": "dft"}, "notes": ["A learned potential took the relaxation's first steps, and DFT finished it. No distortion of lower symmetry was looked for, except any that an order of spins or orbitals brings, so the crystal may be unstable against one.", "The values with spin–orbit coupling rest on a further run, with no atom moved and the spins started along c. All the others leave it out.", "In our tests the cohesive energies of 22 transition metals missed by 0.4 eV per atom on average, and a compound carries its elements' errors in proportion.", "A label such as Ba1 counts that element's sites, in the structure's order.", "The formation energy is relative to bcc Ba, hcp Re and N₂ molecules.", "Our list of phases has no other structure of this formula, so none was compared.", "Its gap is called direct or indirect in the zone of the magnetic cell, which is twice as large as the crystal's primitive cell and folds its bands.", "r²SCAN+rVV10 can choose the wrong magnetic order, or give one to a crystal that really has none."], "caution": "Some of these results are doubtful; see the notes after them.", "values": {"formation_energy_eV_per_atom": -0.949, "energy_above_hull_meV_per_atom": 0, "cohesive_energy_eV_per_atom": 4.87, "band_gap_eV": 0.16, "gap_is_direct": false, "least_direct_gap_eV": 0.33, "density_g_per_cm3": 5.54, "volume_Å3_per_atom": 25.71, "magnetic_order": "antiferromagnetic", "kind_of_order_is_decided_in_this_method": true, "net_moment_μB_per_formula_unit": 0.0, "formation_energy_with_spin_orbit_eV_per_atom": -0.943, "band_gap_with_spin_orbit_eV": 0.16, "dimensions_of_bonding": 3, "is_polar": false, "nearest_neighbours_Å": {"Re–N": 1.82, "Ba–N": 2.63}, "neighbours": {"Ba1": "5 N (1 at 2.63, 2 at 3.01 and 2 at 3.04 Å)", "Ba2": "7 N at 2.74 to 3.10 Å", "Ba3": "4 N (1 at 2.69, 1 at 2.76 and 2 at 2.86 Å) [BaN₄, all to one side, with angles of 82, 90, 93 and 134°]", "Ba4": "5 N at 2.82 to 2.95 Å", "Re": "4 N at 1.82 Å [ReN₄ tetrahedron]", "N1": "6 Ba at 2.63 to 2.84 Å", "N2 and N3": "1 Re at 1.82 Å and 5 Ba at 2.74 to 3.10 Å"}, "shortest_distances_of_other_pairs_Å": {"Ba–Re": 3.49, "Ba–Ba": 3.61}, "lowest_mixture_of_other_formulas": [{"formula": "Ba3ReN4", "space_group": "Pbca", "share_of_atoms": 0.727, "formation_energy_eV_per_atom": -1.019, "structure_is_by_analogy": true}, {"formula": "Ba2N", "space_group": "R-3m", "share_of_atoms": 0.273, "formation_energy_eV_per_atom": -0.637, "structure_is_from": "the Materials Project"}], "energy_above_that_mixture_meV_per_atom": -34}, "structure": {"cell": {"a": 10.6, "b": 11.997, "c": 9.517, "beta": 110.84}, "sites": [["Ba", "4i", 0.0801, 0, 0.2148], ["Ba", "4i", 0.3341, 0, 0.0124], ["Ba", "4i", 0.3833, 0, 0.6084], ["Ba", "8j", 0.167, 0.2662, 0.7434], ["Re", "4g", 0, 0.2432, 0], ["N", "4i", 0.3455, 0, 0.3056], ["N", "8j", 0.0598, 0.3313, 0.1658], ["N", "8j", 0.1355, 0.1527, 0.9919]], "relaxed_in": "r²SCAN+rVV10", "before_relaxation": {"source": "a guess, made by putting other elements into another crystal's structure, and relaxing or resizing it with learned potentials", "space_group": "C2/m", "cell": {"a": 10.716, "b": 11.974, "c": 9.612, "beta": 111.03}, "sites": [["Ba", "4i", 0.0837, 0, 0.2085], ["Ba", "4i", 0.3315, 0, 0.0103], ["Ba", "4i", 0.3886, 0, 0.6106], ["Ba", "8j", 0.1678, 0.2657, 0.7472], ["Re", "4g", 0, 0.2436, 0], ["N", "4i", 0.3444, 0, 0.3048], ["N", "8j", 0.0635, 0.3314, 0.1658], ["N", "8j", 0.1324, 0.1519, 0.9876]]}}, "notes_on_the_results": {"notes": ["The hull is built from a list of measured and predicted phases of these elements, in the same method. Most of those were relaxed by a learned potential and then loosely by DFT, which in a few left the potential's cell as it was. Unlike the crystal, the competing phases and elements weren't searched for opposed orders of spins that no one atom holds, which could lower some of them.", "Through its 4 to 7 N, each Ba shares faces with 1 to 5 Ba, edges with 3 to 4 Ba and 0 to 2 Re, and corners with 5 to 10 Ba and 0 to 2 Re. Through its 4 N, Re shares edges with 8 Ba, and corners with 4 Ba.", "The relaxed crystal is itself among the listed phases, one built by analogy with a form of Ba₅CrN₅.", "Each spin is spread over several atoms or lies between them. The spin density's absolute value adds up to 1.12 μB per formula unit, and the moments within atomic spheres, without their signs, to 0.06. The state that counts as parallel spins has a net moment of 0.89 μB per formula unit.", "Spin–orbit coupling changes the gap by at most a third, and on average narrows the direct gaps by under a third of the least one, so the bands are taken not to be inverted by it. Its band edges weren't searched for again with spin–orbit coupling, so its gap with that may be too wide."], "on_the_method": {"known_error": "On compounds with a large volume per atom in our tests, it missed measured formation enthalpies by 0.06 eV per atom and volumes by 1.7% on average. Its competing phases and elements may have used any of our builds. Put on one zero, their energies agreed within 0.13 meV per atom in nine of ten, but about one magnetic run in fifty ended in another state."}}, "run_times": {"relaxation_and_ground_state": ["The learned potential PET-MAD, first guess at the structure, which DFT may not use (22 atoms): 14 s on 4 vCPUs (Intel Xeon).", "r²SCAN+rVV10 single point, 14 runs: from 11 s (22 atoms, 63 k-points, light settings) to 94 s (44 atoms, 36 k-points, spin-polarised, light settings) on 16 vCPUs (Intel Xeon), summing to 8.0 min.", "r²SCAN+rVV10 relaxation, 2 runs (22 atoms): 36 s (84 k-points, 5 steps) and 64 s (96 k-points, spin-polarised, 6 steps) on 16 vCPUs (Intel Xeon).", "r²SCAN+rVV10 single point, 18 runs (spin-polarised, light settings): from 39 s (22 atoms, 36 k-points) to 6.9 min (44 atoms, 16 k-points) on 4 vCPUs (Intel Xeon), summing to 30 min.", "r²SCAN+rVV10 single point, 7 runs (44 atoms, spin-polarised): from 41 s (24 k-points, light settings) to 11 min (80 k-points) on 16 vCPUs (Intel Xeon), summing to 21 min.", "r²SCAN+rVV10 relaxation (44 atoms, 80 k-points, spin-polarised, 5 steps): 6.5 min on 16 vCPUs (Intel Xeon).", "r²SCAN+rVV10 single point with band energies, 5 runs (44 atoms, spin-polarised): from 70 s (16 k-points, bands at 15 k-points) to 12 min (80 k-points, bands at 30 k-points) on 16 vCPUs (Intel Xeon), summing to 29 min.", "r²SCAN+rVV10+SOC single point with band energies (44 atoms, 16 k-points, bands at 15 k-points): 35 min on 16 vCPUs (Intel Xeon).", "Together these used 29 vCPU-hours."]}}